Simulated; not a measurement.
{"formula": "LaO(NO3)", "space_group": "Pcca", "property": "electric field gradients and quadrupole couplings", "method": {"name": "r²SCAN+rVV10", "program": "our DFT code", "known_error": "In our tests on 74 crystals, 83 quadrupole couplings of various elements lay typically 10% from the measured ones, and within 25% four times in five, though small ones can be far off."}, "notes": ["The gradients are for atoms at rest. Vzz is the tensor's principal value of largest size. A coupling is the size of eQVzz/h, for the isotope's tabulated quadrupole moment Q (Stone, IAEA, INDC(NDS)-0833, 2021). A site's number counts its element's sites in the structure's order.", "The remaining notes are on the crystal's structure and ground state.", "Only estimates put some other structures of this formula higher, so one may still be lower. They rest partly on a stored DFT result in VASP's r²SCAN+rVV10, shifted by a fit to the scale of our DFT code's r²SCAN+rVV10, and partly on a structure that a learned potential relaxed, and DFT didn't.", "The gap in r²SCAN+rVV10 is typically 20 to 30% too narrow, by our tests."], "values": {"sites": {"La": {"Vzz_1e21_V_per_m2": 9.11, "asymmetry": 0.64, "isotope": "139La", "quadrupole_coupling_size_MHz": 45.4, "highest_NQR_line_MHz": 9.3}, "N": {"Vzz_1e21_V_per_m2": 0.92, "asymmetry": 0.52, "Vzz_axis": "at 90° to its shortest bond (to O)", "isotope": "14N", "quadrupole_coupling_size_MHz": 0.456, "highest_NQR_line_MHz": 0.401}, "O1": {"Vzz_1e21_V_per_m2": -22.8, "asymmetry": 0.65, "isotope": "17O", "quadrupole_coupling_size_MHz": 14.1, "highest_NQR_line_MHz": 3.96}, "O2": {"Vzz_1e21_V_per_m2": 1.21, "asymmetry": 0.74, "isotope": "17O", "quadrupole_coupling_size_MHz": 0.746, "highest_NQR_line_MHz": 0.206}, "O3": {"Vzz_1e21_V_per_m2": 22.7, "asymmetry": 0.74, "isotope": "17O", "quadrupole_coupling_size_MHz": 14.0, "highest_NQR_line_MHz": 3.87}}}, "structure": {"cell": {"a": 5.818, "b": 9.024, "c": 5.817}, "sites": [["La", "4c", 0, 0.1353, 0.25], ["N", "4c", 0, 0.6287, 0.25], ["O", "4c", 0, 0.4954, 0.25], ["O", "4d", 0.25, 0, 0.0107], ["O", "8f", 0.1303, 0.2965, 0.8835]], "relaxed_in": "r²SCAN+rVV10", "starting_structure": "a guess, made by putting other elements into another crystal's structure, and relaxing or resizing it with learned potentials"}, "ground_state": {"method": "r²SCAN+rVV10", "program": "our DFT code", "energy_above_hull_meV_per_atom": 0, "magnetic_order": "none"}, "notes_on_the_results": {"notes": ["By Löwdin's projections, N's p orbital along the axis of Vzz holds 0.98 electrons, and the two across it 1.06 each on average. These counts move charge from anions to cations, so they compare only between sites with like neighbours, and to about 0.03 electron. In our tests an imbalance of under 0.2 electron followed the gradient poorly."]}, "run_times": {"this_property": ["Our DFT code, r²SCAN+rVV10 single point with electric field gradients (24 atoms, 150 k-points): 11 s on 16 vCPUs (AMD EPYC).", "Our DFT code, r²SCAN+rVV10 single point (24 atoms, 150 k-points): 13 s on 16 vCPUs (AMD EPYC).", "Together these used 6.4 vCPU-minutes."]}}